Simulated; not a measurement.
{"formula": "Ba(IO3)F", "space_group": "P2_1/c", "property": "relaxed structure and formation energy", "method": {"name": "r²SCAN+rVV10", "program": "our DFT code", "known_error": "On layered crystals in our tests, it missed measured formation enthalpies by 0.08 eV per atom and volumes by 1.9% on average. Its competing phases and elements may have used any of our builds. Put on one zero, their energies agreed within 0.13 meV per atom in nine of ten, but about one magnetic run in fifty ended in another state."}, "notes": ["A learned potential took the relaxation's first steps, and DFT finished it. No distortion of lower symmetry was looked for, except any that an order of spins or orbitals brings, so the crystal may be unstable against one.", "The values with spin–orbit coupling rest on a further run, with no atom moved. All the others leave it out. In our tests on six compounds, our DFT code and VASP differed by 0.01 eV per atom on average in the coupling's effect on the formation energy.", "The hull is built from a list of measured and predicted phases of these elements, in the same method. Most of those were relaxed by a learned potential and then loosely by DFT, which in a few left the potential's cell as it was.", "A label such as O1 counts that element's sites, in the structure's order.", "The formation energy is relative to bcc Ba, solid I₂, O₂ molecules and F₂ molecules.", "Our list of phases has no other structure of this formula, so none was compared.", "The gap in r²SCAN+rVV10 is typically 20 to 30% too narrow, by our tests."], "values": {"formation_energy_eV_per_atom": -1.972, "energy_above_hull_meV_per_atom": 0, "cohesive_energy_eV_per_atom": 4.16, "band_gap_eV": 3.98, "gap_is_direct": false, "least_direct_gap_eV": 3.99, "density_g_per_cm3": 5.58, "volume_Å3_per_atom": 16.43, "magnetic_order": "none", "formation_energy_with_spin_orbit_eV_per_atom": -1.961, "band_gap_with_spin_orbit_eV": 3.89, "least_direct_gap_with_spin_orbit_eV": 3.9, "dimensions_of_bonding": 2, "is_polar": false, "nearest_neighbours_Å": {"I–O": 1.82, "Ba–F": 2.61}, "neighbours": {"Ba": "4 F (1 at 2.61, 2 at 2.62 and 1 at 2.65 Å) and 6 O at 2.77 to 3.32 Å [2 more O at 3.67 to 3.75 Å]", "I": "3 O (2 at 1.82 and 1 at 1.83 Å) [IO₃ trigonal pyramid]", "O1": "1 I at 1.82 Å and 3 Ba (1 at 2.84, 1 at 2.97 and 1 at 3.19 Å)", "O2": "1 I at 1.82 Å and 2 Ba at 2.77 and 3.32 Å", "O3": "1 I at 1.83 Å and 1 Ba at 3.02 Å", "F": "4 Ba (1 at 2.61, 2 at 2.62 and 1 at 2.65 Å)"}, "shortest_distances_of_other_pairs_Å": {"Ba–I": 3.68}, "lowest_mixture_of_other_formulas": [{"formula": "Ba(IO3)2", "space_group": "C2/c", "share_of_atoms": 0.75, "formation_energy_eV_per_atom": -1.195, "structure_is_from": "the Materials Project"}, {"formula": "BaF2", "space_group": "Fm-3m", "share_of_atoms": 0.25, "formation_energy_eV_per_atom": -4.222, "structure_is_from": "the Materials Project"}], "energy_above_that_mixture_meV_per_atom": -20}, "structure": {"cell": {"a": 10.502, "b": 6.323, "c": 5.939, "beta": 90.94}, "sites": [["Ba", "4e", 0.1406, 0.0121, 0.2522], ["I", "4e", 0.3773, 0.5199, 0.216], ["O", "4e", 0.2143, 0.0554, 0.7739], ["O", "4e", 0.3355, 0.7307, 0.5804], ["O", "4e", 0.393, 0.1405, 0.4616], ["F", "4e", 0.0092, 0.7509, 0.4979]], "relaxed_in": "r²SCAN+rVV10", "before_relaxation": {"source": "a calculated one from the Open Quantum Materials Database", "space_group": "P2_1/c", "cell": {"a": 10.507, "b": 6.278, "c": 5.922, "beta": 90.64}, "sites": [["Ba", "4e", 0.1425, 0.0124, 0.2527], ["I", "4e", 0.3805, 0.5207, 0.2164], ["O", "4e", 0.2151, 0.0527, 0.7723], ["O", "4e", 0.3388, 0.7262, 0.5759], ["O", "4e", 0.3958, 0.1438, 0.458], ["F", "4e", 0.0097, 0.75, 0.4974]]}}, "notes_on_the_results": {"notes": ["Through its 6 O and 4 F, Ba shares faces with 2 Ba and 1 I, edges with 6 Ba, and corners with 2 Ba and 3 I. Through its 3 O, I shares a face with 1 Ba, and corners with 3 Ba.", "The strongest bonds, judged by their lengths, form layers, and the shortest contact between those is I–O at 2.76 Å.", "No moments survive from a start with parallel spins.", "The band gap is indirect, from Γ to the zone-boundary point k = (0.5, 0, 0). At their nearest, the two edges' k-points lie 0.30 Å⁻¹ apart. The least direct gap lies at the zone-boundary point k = (0.5, 0, 0). Here k is in the reciprocal axes of the conventional cell."]}, "run_times": {"relaxation_and_ground_state": ["The learned potential PET-MAD, first guess at the structure, which DFT may not use (24 atoms): 13 s on 4 vCPUs (AMD EPYC).", "Our DFT code, r²SCAN+rVV10 single point (24 atoms, 24 k-points, spin-polarised): 16 s on 16 vCPUs (Intel Xeon).", "Our DFT code, r²SCAN+rVV10 single point (24 atoms, 18 k-points): 31 s on 4 vCPUs (Intel Xeon).", "Our DFT code, r²SCAN+rVV10 relaxation, 2 runs (24 atoms): 18 s (100 k-points, 2 steps) and 32 s (24 k-points, 10 steps) on 16 vCPUs (Intel Xeon).", "Our DFT code, r²SCAN+rVV10 single point with band energies, 3 runs (24 atoms, 24 k-points): from 14 s (bands at 16 k-points) to 20 s (bands at 46 k-points) on 16 vCPUs (Intel Xeon), summing to 51 s.", "Our DFT code, r²SCAN+rVV10+SOC single point with band energies (24 atoms, 18 k-points, bands at 14 k-points): 18 s on 16 vCPUs (AMD EPYC).", "Together these used 39 vCPU-minutes."]}}